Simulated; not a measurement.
{"formula": "EuIr2P2", "space_group": "P3_221", "property": "orbital make-up of the electronic states", "method": {"name": "r²SCAN, with Löwdin's projections of the states", "program": "our DFT code", "known_error": "In our tests on 61 crystals, our DFT code and VASP agreed within 0.05 eV on a centre and 1 point on a share nine times in ten, but another choice of orbitals often changes a share by 10 to 60% of itself, and typically moves a centre by 0.1 eV, or by 0.3 for an early metal's d and 0.7 for a metal's p."}, "notes": ["Our DFT code projects the states on free atoms' orbitals, made orthogonal by Löwdin's method, and our own script averages over energy, so counts and shares are approximate.", "A shell's centre is the mean energy of the middle 80% of its filled states, over all its element's atoms, and its marks are the means around their 10% and 90% points. Its count includes its share of the bonds, so a formally empty shell has one too.", "Energies are from the valence-band top, and states are counted down to −12 eV, or −17 for Eu 5d and P 3p. A shell may have gaps between its marks, so its centre is a mean and needn't be a level. Weight in a distant band can pull a mark far out, and the centre too.", "The shares of the highest filled and the lowest empty state are means over any states that are degenerate with them. Those within 0.3 eV can differ, since a flatter band nearby can outweigh that state.", "The rest of the states lies in shells that aren't named, such as most elements' outer s, or in no orbital, as between the atoms. Most metals' empty p shells aren't projected on, so their neighbours' counts and shares take in part of that weight.", "The d shell of Eu is wide enough to take in part of the neighbours' states, so its weight in the filled states can be too high.", "These states are calculated without spin–orbit coupling, which would split Eu 4f and Ir 5d, and could mix or swap the make-up of the band edges.", "The remaining notes are on the crystal's structure and ground state.", "r²SCAN can make the volume of a compound of divalent Eu 5% too small.", "r²SCAN puts europium's filled 4f states too high, so the real gap may be much wider than r²SCAN's.", "The ground state's band edges weren't searched for again with spin–orbit coupling, so its gap with that may be too wide. The ground state's two gaps alone don't show whether spin–orbit coupling has inverted the bands.", "With spin–orbit coupling a gap in r²SCAN is usually too narrow, unless the bands are inverted, so it needn't be nearer the real one than the gap without.", "r²SCAN can choose the wrong magnetic order, or give one to a crystal that really has none."], "values": {"filled_shells": {"Eu 5d": {"electrons_per_atom": 1.8, "centre_eV": null, "lower_mark_eV": null, "upper_mark_eV": -0.7}, "Eu 4f": {"electrons_per_atom": 6.8, "centre_eV": -0.18, "lower_mark_eV": -0.3, "upper_mark_eV": -0.1}, "Ir 5d": {"electrons_per_atom": 7.9, "centre_eV": -3.77, "lower_mark_eV": -6.5, "upper_mark_eV": -1.6}, "P 3p": {"electrons_per_atom": 3.4, "centre_eV": -5.17, "lower_mark_eV": -7.4, "upper_mark_eV": -1.6}}, "shares_within_0.3_eV_of_the_valence_band_top_percent": {"Eu 4f": 93, "Ir 5d": 4, "P 3p": 1, "Eu 5d": 1, "the rest": 1}, "shares_within_0.3_eV_of_the_conduction_band_bottom_percent": {"Ir 5d": 39, "P 3p": 24, "Eu 5d": 13, "Eu 4f": 12, "the rest": 12}, "shares_of_the_highest_filled_state_percent": {"Eu 4f": 79, "Ir 5d": 10, "P 3p": 5, "Eu 5d": 3, "the rest": 3}, "shares_of_the_lowest_empty_state_percent": {"Ir 5d": 38, "P 3p": 18, "Eu 4f": 18, "Eu 5d": 15, "the rest": 11}}, "structure": {"cell": {"a": 6.679, "c": 7.08}, "sites": [["Eu", "3a", 0.3964, 0, "2/3"], ["Ir", "3a", 0.8687, 0, "2/3"], ["Ir", "3b", 0.4882, 0, "1/6"], ["P", "6c", 0.1194, 0.7797, 0.0433]], "relaxed_in": "r²SCAN", "starting_structure": "a calculated one from the Materials Project"}, "ground_state": {"method": "r²SCAN", "program": "our DFT code", "energy_above_hull_meV_per_atom": 0, "magnetic_order": "antiferromagnetic"}, "notes_on_the_results": {"notes": ["Part of Eu 5d lies far down, among the s bands, which pull its lower mark down to −11.3 eV, and can pull its centre too, which comes out at −3.91 eV, so neither is given as a value."]}, "run_times": {"this_property": ["Our DFT code, r²SCAN single point with density of states (30 atoms, 5×5×5 k-mesh, 10×10×10 k-mesh for the density of states, spin-polarised): 24 min on 16 vCPUs (AMD EPYC)."]}}